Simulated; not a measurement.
{"formula": "Bi3GaS6", "space_group": "Cmc2_1", "property": "phonon spectrum", "method": {"name": "harmonic phonons by finite displacements in r²SCAN+rVV10", "program": "The DFT code for the forces and phonopy 4.13 for the interpolation, with our own scripts for the force constants and sums", "known_error": "In our tests of r²SCAN on insulators without moments, the highest optical frequency at Γ, without any longitudinal shift, was typically 1.3% from the measured one (91 crystals) and the entropy at 298 K 1.2% (62), with nine in ten within about 6 and 4%, but one soft polar mode was 30% too low."}, "notes": ["The force constants are from frozen waves at 6 distinct wavevectors, on a superlattice that is at least 13 Å across.", "The LO–TO splitting is from Born charges and ε∞ found by perturbation theory with r²SCAN.", "The optical frequencies at Γ are without the shift of the longitudinal modes.", "The sums over the modes are given whether or not the crystal survives to each temperature, and leave out anharmonicity and thermal expansion.", "An instability between the calculated wavevectors could be missed, as could a weak one to a uniform strain.", "The Debye temperature is that of a Debye spectrum with the same mean frequency, and can lie far from the usual one, which rests on the sound waves.", "The dispersion's lines are in the reciprocal axes of the conventional cell, and run from Γ up to the wave that doubles the primitive cell. A point with * is interpolated, which is least sure for the lowest branches, and can make a real mode imaginary. At ζ = 0 the longitudinal modes have their shift for that direction.", "Wavevectors q are in the reciprocal axes of the conventional cell. After ≡ comes the shortest equivalent one.", "The vibrations are calculated without spin–orbit coupling, which can shift them with such heavy atoms.", "The remaining notes are on the crystal's structure and ground state.", "Without spin–orbit coupling, the gap in r²SCAN+rVV10 of a compound of Pb, Bi or Po can be far wider than the real one, as it is in PbTe and Bi₂Te₃.", "With spin–orbit coupling a gap in r²SCAN+rVV10 is usually too narrow, so it needn't be nearer the real one than the gap without."], "values": {"has_imaginary_modes": false, "highest_frequency_cm-1": 373, "optical_frequencies_at_gamma_cm-1": [27, 34, 34, 37, 38, 44, 54, 57, 63, 66, 70, 73, 82, 86, 92, 96, 101, 110, 111, 120, 123, 139, 142, 147, 150, 151, 158, 163, 163, 166, 172, 175, 177, 184, 184, 194, 195, 198, 205, 217, 221, 228, 230, 236, 255, 260, 285, 292, 302, 318, 322, 324, 324, 332, 334, 360, 360], "highest_longitudinal_frequency_at_gamma_cm-1": 373, "frequencies_at_zone_boundary_cm-1": {"q = (1, 0, 1/2)": [23, 23, 30, 30, 42, 42, 47, 47, 52, 52, 64, 64, 82, 82, 84, 84, 99, 99, 102, 102, 106, 106, 117, 117, 124, 124, 152, 152, 164, 164, 169, 169, 180, 180, 188, 188, 194, 194, 194, 194, 205, 205, 210, 210, 239, 239, 250, 250, 273, 273, 288, 288, 322, 322, 329, 329, 337, 337, 359, 359], "q = (1, 0, 0) ≡ (0, 1, 0)": [23, 30, 31, 32, 38, 40, 48, 49, 50, 52, 59, 61, 78, 80, 84, 89, 92, 94, 101, 106, 108, 109, 116, 123, 128, 145, 145, 146, 158, 161, 166, 169, 170, 173, 181, 186, 190, 196, 198, 198, 205, 215, 221, 224, 233, 237, 241, 255, 262, 282, 291, 301, 324, 325, 325, 329, 335, 342, 357, 359], "q = (1/2, 1/2, 1/2)": [26, 26, 37, 37, 44, 44, 47, 47, 51, 51, 62, 62, 72, 72, 88, 88, 98, 98, 103, 103, 106, 106, 116, 116, 127, 127, 149, 149, 162, 162, 165, 165, 174, 174, 188, 188, 193, 193, 200, 200, 202, 202, 215, 215, 241, 241, 251, 251, 270, 270, 292, 292, 321, 321, 327, 327, 338, 338, 360, 360], "q = (1/2, 1/2, 0)": [30, 30, 31, 33, 34, 40, 42, 43, 48, 55, 59, 61, 68, 70, 75, 78, 87, 94, 97, 110, 117, 119, 125, 127, 138, 139, 152, 155, 157, 161, 164, 167, 168, 173, 178, 182, 188, 189, 194, 195, 203, 214, 224, 224, 230, 233, 246, 258, 262, 284, 290, 304, 320, 323, 327, 331, 334, 340, 358, 360], "q = (0, 0, 1/2)": [33, 33, 35, 35, 42, 42, 48, 48, 51, 51, 60, 60, 73, 73, 82, 82, 94, 94, 101, 101, 110, 110, 120, 120, 124, 124, 143, 143, 151, 151, 163, 163, 172, 172, 188, 188, 191, 191, 201, 201, 205, 205, 223, 223, 237, 237, 254, 254, 271, 271, 294, 294, 320, 320, 322, 322, 339, 339, 364, 364]}, "dispersion_cm-1": {"(ζ, 0, 0)": {"ζ = 0": [0, 0, 0, 27, 34, 35, 37, 38, 44, 54, 57, 63, 70, 73, 82, 86, 92, 96, 97, 101, 111, 112, 123, 128, 142, 147, 150, 151, 157, 158, 163, 163, 166, 175, 177, 184, 184, 194, 195, 198, 204, 217, 221, 223, 228, 230, 253, 260, 262, 285, 292, 302, 318, 322, 324, 332, 334, 342, 360, 360], "ζ = 1/2*": [18, 25, 30, 34, 34, 39, 42, 48, 53, 53, 57, 60, 70, 71, 80, 86, 89, 95, 95, 104, 114, 118, 126, 130, 132, 147, 150, 156, 158, 161, 164, 165, 166, 175, 179, 180, 186, 193, 195, 196, 204, 212, 222, 224, 226, 234, 253, 254, 261, 284, 291, 304, 321, 322, 326, 331, 335, 341, 359, 359], "ζ = 1": [23, 30, 31, 32, 38, 40, 48, 49, 50, 52, 59, 61, 78, 80, 84, 89, 92, 94, 101, 106, 108, 109, 116, 123, 128, 145, 145, 146, 158, 161, 166, 169, 170, 173, 181, 186, 190, 196, 198, 198, 205, 215, 221, 224, 233, 237, 241, 255, 262, 282, 291, 301, 324, 325, 325, 329, 335, 342, 357, 359]}, "(0, ζ, 0)": {"ζ = 0": [0, 0, 0, 27, 34, 37, 38, 41, 44, 57, 57, 63, 66, 70, 73, 84, 90, 96, 101, 110, 110, 111, 120, 123, 139, 143, 147, 150, 152, 163, 163, 166, 172, 174, 175, 177, 184, 191, 195, 198, 205, 217, 221, 227, 230, 236, 239, 255, 265, 285, 292, 302, 318, 324, 324, 332, 333, 337, 360, 361], "ζ = 1/2*": [19, 20, 27, 34, 37, 39, 41, 44, 51, 53, 58, 60, 65, 74, 81, 86, 89, 98, 101, 104, 110, 116, 120, 129, 133, 135, 148, 148, 154, 162, 167, 167, 172, 172, 178, 181, 183, 192, 198, 200, 201, 217, 223, 224, 232, 238, 239, 255, 264, 284, 291, 302, 321, 323, 326, 330, 334, 339, 359, 360], "ζ = 1": [23, 30, 31, 32, 38, 40, 48, 49, 50, 52, 59, 61, 78, 80, 84, 89, 92, 94, 101, 106, 108, 109, 116, 123, 128, 145, 145, 146, 158, 161, 166, 169, 170, 173, 181, 186, 190, 196, 198, 198, 205, 215, 221, 224, 233, 237, 241, 255, 262, 282, 291, 301, 324, 325, 325, 329, 335, 342, 357, 359]}, "(0, 0, ζ)": {"ζ = 0": [0, 0, 0, 27, 34, 34, 37, 38, 48, 54, 57, 63, 66, 70, 73, 82, 86, 92, 101, 108, 110, 114, 120, 123, 139, 142, 147, 151, 152, 158, 163, 163, 166, 172, 177, 184, 184, 194, 195, 198, 205, 217, 218, 221, 228, 236, 251, 255, 260, 292, 297, 302, 318, 322, 324, 324, 334, 337, 360, 373], "ζ = 1/4*": [20, 22, 34, 37, 38, 39, 42, 45, 54, 54, 54, 55, 72, 73, 75, 76, 93, 94, 99, 105, 106, 115, 125, 126, 133, 134, 137, 148, 149, 154, 159, 164, 169, 179, 181, 186, 190, 192, 195, 198, 204, 208, 222, 226, 227, 240, 251, 257, 258, 287, 295, 298, 319, 322, 323, 323, 337, 338, 361, 370], "ζ = 1/2": [33, 33, 35, 35, 42, 42, 48, 48, 51, 51, 60, 60, 73, 73, 82, 82, 94, 94, 101, 101, 110, 110, 120, 120, 124, 124, 143, 143, 151, 151, 163, 163, 172, 172, 188, 188, 191, 191, 201, 201, 205, 205, 223, 223, 237, 237, 254, 254, 271, 271, 294, 294, 320, 320, 322, 322, 339, 339, 364, 364]}}, "density_of_states": {"bin_width_cm-1": 20, "percent_of_modes": [0, 9, 9, 5, 7, 7, 5, 6, 8, 9, 5, 4, 4, 2, 4, 1, 9, 2, 2]}, "mean_frequency_cm-1": 167, "mean_frequency_by_element_cm-1": {"Bi": 69, "Ga": 177, "S": 215}, "debye_temperature_of_the_mean_frequency_K": 321, "widest_gap_cm-1": 15, "branch_groups": [{"branches": 52, "range_cm-1": [0, 304], "kinetic_energy_percent": {"S": 57, "Bi": 35}}, {"branches": 6, "range_cm-1": [318, 342], "kinetic_energy_percent": {"S": 84, "Ga": 15}}, {"branches": 2, "range_cm-1": [357, 373], "kinetic_energy_percent": {"S": 70, "Ga": 30}}], "zero_point_energy_meV_per_atom": 31.1, "vibrational_free_energy_meV_per_atom": {"50 K": 30, "100 K": 24, "200 K": 2, "298 K": -31, "600 K": -175, "1000 K": -425}, "vibrational_entropy_J_per_K_mol_atoms": {"50 K": 6.2, "100 K": 14.6, "200 K": 27.7, "298 K": 36.7, "600 K": 53.5, "1000 K": 66.1}, "isochoric_heat_capacity_J_per_K_mol_atoms": {"50 K": 8.7, "100 K": 15.8, "200 K": 21.6, "298 K": 23.3, "600 K": 24.5, "1000 K": 24.8}, "isochoric_specific_heat_at_298_K_J_per_g_K": 0.262, "mean_on_site_force_constant_N_per_m": {"Bi": 80, "Ga": 176, "S": 99}, "rms_displacement_along_one_axis_at_298_K_Å": {"Bi": 0.129, "Ga": 0.105, "S": 0.106}, "rms_displacement_along_one_axis_at_0_K_Å": {"Bi": 0.04, "Ga": 0.045, "S": 0.055}, "rms_displacement_by_axis_at_298_K_Å": {"Bi": {"a": 0.132, "b": 0.134, "c": 0.119}, "Ga": {"a": 0.115, "b": 0.106, "c": 0.092}, "S": {"a": 0.106, "b": 0.108, "c": 0.103}}}, "structure": {"cell": {"a": 10.984, "b": 13.597, "c": 6.538}, "sites": [["Bi", "4a", 0, 0.1019, 0], ["Bi", "8b", 0.1861, 0.3959, 0.0706], ["Ga", "4a", 0, 0.3022, 0.6146], ["S", "4a", 0, 0.2798, 0.2744], ["S", "4a", 0, 0.4553, 0.7572], ["S", "8b", 0.1608, 0.028, 0.2877], ["S", "8b", 0.1639, 0.2353, 0.7826]], "relaxed_in": "r²SCAN+rVV10", "starting_structure": "a calculated one from the Alexandria database"}, "ground_state": {"method": "r²SCAN+rVV10", "program": "dft", "energy_above_hull_meV_per_atom": 34, "magnetic_order": "none"}, "notes_on_the_results": {"notes": ["The zone's boundary is listed only where a wave doubles the cell. The softest mode there has 96% of its kinetic energy on Bi. Bi moves furthest."]}, "run_times": {"this_property": ["r²SCAN+rVV10 single point, 146 runs: from 12 s (20 atoms, 64 k-points) to 3.4 min (40 atoms, 32 k-points) on 16 vCPUs, summing to 2.1 h.", "r²SCAN DFPT permittivity and Born charges with their ground state (20 atoms, 36 k-points, further k-points of its own for the field's response): 52 s on 16 vCPUs (AMD EPYC).", "phonopy, phonon spectrum and thermal properties from given force constants (20 atoms): 3 s on 4 vCPUs (AMD EPYC).", "phonopy, phonon density of states from given force constants (20 atoms): 2 s on 4 vCPUs (AMD EPYC).", "phonopy, phonon dispersion from given force constants (20 atoms): 2 s on 4 vCPUs (AMD EPYC).", "Together these used 34 vCPU-hours."]}}